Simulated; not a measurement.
{"formula": "La3Ni2Ru", "space_group": "P4/mmm", "property": "optical response and colour of a metal", "method": {"name": "r²SCAN", "program": "our DFT code", "known_error": "In our tests on 21 metals, its reflectance near 633 nm missed the measured one by 4 percentage points in the median, but by 19 to 28 in copper, TiN and AuAl₂, and in an earlier test by 38 in VN."}, "notes": ["The spectrum is that of independent particles, without local fields or spin–orbit coupling. The free electrons' damping isn't calculated, but taken as 0.1 eV. The transitions between bands are smeared by 0.1 eV, and their lifetimes, which would smooth peaks and dips, are left out.", "A reflectance is a flat surface's at normal incidence, and the colour is that of its mirror reflection in daylight. They and ε are means over polarisations. The film is free-standing and has that mean ε, and the sunlight is AM1.5G. The sphere is far smaller than the wavelength, and a value for a range is a mean over photon energy.", "r²SCAN misplaces the f levels of La, so the transitions from or to them are unreliable.", "The lowest plasmon is taken as the first energy at which ε₁ rises through zero with an ε₂ under 2, or under 5 if that zero is sharp. The strongest peak of energy loss can lie far higher. Over 8 eV ε₁ often grazes zero, so the plasmon can be many eV wide, and another zero could have counted. Its energy hasn't been tested against measurement."], "values": {"unscreened_plasma_energy_of_free_electrons_eV": 3.87, "least_unscreened_plasma_energy_over_polarisations_eV": 3.69, "polarisation_of_plasmon_and_onset": "along c", "lowest_plasmon_eV": 11.2, "interband_onset_eV": null, "reflectance_percent": {"450 nm": 52, "550 nm": 54, "633 nm": 56, "650 nm": 56}, "permittivity_at_633_nm": {"ε1": -1.5, "ε2": 21}, "interband_ε2": {"0.5 eV": 47, "0.75 eV": 52, "1 eV": 39, "1.25 eV": 32, "1.5 eV": 28, "2 eV": 20, "3 eV": 15, "5 eV": 7.0}, "plasmonic_quality_−ε1/ε2_at_633_nm": 0.07, "colour_CIELAB": {"L*": 79, "a*": 0, "b*": 2, "C*": 2}, "sunlight_absorbed_by_an_opaque_piece_percent": 41, "daylight_through_a_10_nm_film_percent": 22, "width_of_hyperbolic_range_eV": 0.0, "absorption_of_a_small_sphere_in_water_um2_per_um3": {"400 to 700 nm": 15, "700 to 1350 nm": 4.8}, "mean_interband_ε2_from_800_to_2500_nm": 40}, "structure": {"cell": {"a": 3.514, "c": 10.755}, "sites": [["La", "1a", 0, 0, 0], ["La", "2g", 0, 0, 0.3338], ["Ni", "2h", 0.5, 0.5, 0.1593], ["Ru", "1d", 0.5, 0.5, 0.5]], "relaxed_in": "r²SCAN", "starting_structure": "a calculated one from the Alexandria database"}, "ground_state": {"method": "r²SCAN", "program": "our DFT code", "energy_above_hull_meV_per_atom": 123, "magnetic_order": "none"}, "repeats": [{"of": "a metal's optical spectrum", "report": ["Where the record gives no value, any figure that this repeat has for it isn't a value either.", "Optical spectrum by independent particles, in VASP with r²SCAN, on the structure that r²SCAN relaxed in our DFT code, without local fields or spin–orbit coupling. It takes from our DFT code what the highest bands add to ε₁. The free electrons' damping isn't calculated, but taken as 0.1 eV. VASP smears the transitions by 0.25 eV, against 0.1 in our DFT code, so more of the lowest ones' absorption can show at 0.5 eV.", "The free electrons' plasma energy is 3.83 eV (3.7 across c and 4.1 along c). The plasmon is given for light polarised along c, where the crystal conducts best. That polarisation's ε₁ first rises through zero at 0.62 eV, but with an ε₂ of 53 that is too damped to count as a plasmon. The lowest zero that is sharp, or has little loss, is the plasmon at 11.18 eV.", "The transitions between bands give a mean ε₂ of 61 at 0.5 eV, 40 at 1 eV, 21 at 2 eV, 15 at 3 eV and 7.3 at 5 eV. For light polarised along c, their ε₂ is already over 1 at 0.3 eV, the lowest energy that is looked at, so no onset is given. A clear window, in which it stays under 1 just above the plasmon, is looked for only where the plasmon lies under 5 eV.", "At 633 nm (1.96 eV) the mean ε is −1.4 + 22i, so that −ε₁/ε₂ is 0.07, and a flat surface reflects 56%, as a mean over polarisations.", "It reflects 52% at 450 nm, 54% at 550 nm and 57% at 650 nm. In daylight that is a lightness L* of 79, with a* = 0 (red is positive and green negative) and b* = 3 (yellow is positive and blue negative), for a chroma of 3.", "An opaque piece absorbs 41% of sunlight (AM1.5G), and a free film 10 nm thick, with its ε averaged over directions, would pass 22% of daylight.", "A sphere of it in water, far smaller than the wavelength, has a cross-section for absorption, in μm² for each μm³, of 15 from 400 to 700 nm and 4.7 from 700 to 1350 nm, as means over photon energy. It has no strong, clear peak between 0.5 and 5 eV, but rises to 72 by 5 eV. The sphere's plasmon needs ε₁ near −3.5 and a small ε₂.", "From 800 to 2500 nm the transitions between bands give a mean ε₂ of 41. Within that range their ε₂ is 61 at 0.5 eV, 49 at 0.75 eV, 40 at 1 eV, 33 at 1.25 eV and 28 at 1.5 eV.", "From 2.92 eV to 3.30 eV, ε₁ is negative for one polarisation and positive for another, and that is the widest of several such stretches. But to count as hyperbolic it has to be larger in size than ε₂ in both, and no such range is 0.05 eV wide. Within that stretch it comes nearest at 3.10 eV, where ε is −0.61 + 14i across c and 0.53 + 16i along c.", "These values are from the mean of the spectra on several k-meshes, whose plasma energies are 3.8, 3.8 and 3.9 eV."]}], "notes_on_the_results": {"notes": ["The free electrons' plasma energy is 3.87 eV (3.7 across c and 4.2 along c). The plasmon is given for light polarised along c, where the crystal conducts best. That polarisation's ε₁ first rises through zero at 0.54 eV, but with an ε₂ of 37 that is too damped to count as a plasmon. The lowest zero that is sharp, or has little loss, is the plasmon at 11.20 eV.", "For light polarised along c, the ε₂ of the transitions between bands is already over 1 at 0.3 eV, the lowest energy that is looked at, so no onset is given. A clear window, in which it stays under 1 just above the plasmon, is looked for only where the plasmon lies under 5 eV.", "The absorption of a small sphere of it in water has no strong, clear peak between 0.5 and 5 eV, but rises to 76 μm² per μm³ by 5 eV. The sphere's plasmon needs ε₁ near −3.5 and a small ε₂.", "From 2.87 eV to 3.19 eV, ε₁ is negative for one polarisation and positive for another, and that is the widest of several such stretches. But to count as hyperbolic it has to be larger in size than ε₂ in both, and no such range is 0.05 eV wide. Within that stretch it comes nearest at 3.00 eV, where ε is −0.97 + 14i across c and 1.0 + 15i along c."]}, "run_times": {"this_property": ["Our DFT code, r²SCAN single point with independent-particle optics (6 atoms, 432 k-points, 133 bands, k·p interpolation between the k-points): 2.5 min on 4 vCPUs (Intel Xeon)."]}}